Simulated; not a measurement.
{"formula": "Ba2Au4Ga3Ge", "space_group": "P-4m2", "property": "relaxed structure and formation energy", "method": {"name": "r²SCAN", "program": "our DFT code", "known_error": "On alloys and other crystals with few anions or none in our tests, it missed measured formation enthalpies by 0.05 eV per atom and volumes by 1.5% on average. Its competing phases and elements may have used any of our builds. Put on one zero, their energies agreed within 0.13 meV per atom in nine of ten, but about one magnetic run in fifty ended in another state."}, "notes": ["A learned potential took the relaxation's first steps, and DFT finished it. No distortion of lower symmetry was looked for, except any that an order of spins or orbitals brings, so the crystal may be unstable against one.", "The values with spin–orbit coupling rest on a further run, with no atom moved. All the others leave it out. In our tests on six compounds, our DFT code and VASP differed by 0.01 eV per atom on average in the coupling's effect on the formation energy.", "The hull is built from a list of measured and predicted phases of these elements, in the same method. Most of those were relaxed by a learned potential and then loosely by DFT, which in a few left the potential's cell as it was.", "In our tests the cohesive energies of 22 transition metals missed by 0.4 eV per atom on average, and a compound carries its elements' errors in proportion.", "The states at the Fermi level are averaged over about 0.1 eV.", "A label such as Au1 counts that element's sites, in the structure's order.", "The formation energy is relative to bcc Ba, fcc Au, α-Ga and diamond Ge.", "Our list of phases has no other structure of this formula, so none was compared."], "values": {"formation_energy_eV_per_atom": -0.601, "energy_above_hull_meV_per_atom": 14, "cohesive_energy_eV_per_atom": 3.62, "band_gap_eV": 0.0, "states_at_fermi_level_per_eV_per_atom": 0.55, "unenhanced_sommerfeld_coefficient_mJ_per_K2_per_mol_of_atoms": 1.31, "density_g_per_cm3": 9.77, "volume_Å3_per_atom": 22.85, "magnetic_order": "none", "formation_energy_with_spin_orbit_eV_per_atom": -0.615, "band_gap_with_spin_orbit_eV": 0.0, "states_at_fermi_level_with_spin_orbit_per_eV_per_atom": 0.56, "dimensions_of_bonding": 3, "is_polar": false, "nearest_neighbours_Å": {"Au–Ga": 2.65, "Au–Ge": 2.69, "Ba–Ga": 3.46}, "neighbours": {"Ba": "7 Ga (2 at 3.46, 4 at 3.62 and 1 at 3.81 Å), 2 Ge at 3.46 Å and 9 Au (4 at 3.51, 4 at 3.56 and 1 at 3.83 Å)", "Au1 and Au2": "4 Ga at 2.65 Å, 4 Au at 3.33 Å and 4 Ba at 3.51 Å", "Au3": "3 Ga (1 at 2.65 and 2 at 2.69 Å), 2 Ge at 2.69 Å and 4 Ba at 3.56 Å", "Ga1": "4 Au at 2.69 Å, 4 Ge at 3.33 Å and 4 Ba at 3.46 Å", "Ga2": "5 Au at 2.65 Å and 5 Ba (4 at 3.62 and 1 at 3.81 Å)", "Ge": "4 Au at 2.69 Å, 4 Ga at 3.33 Å and 4 Ba at 3.46 Å"}, "lowest_mixture_of_other_formulas": [{"formula": "BaAu3Ga2", "space_group": "Cmcm", "share_of_atoms": 0.6, "formation_energy_eV_per_atom": -0.591, "structure_is_from": "Alexandria"}, {"formula": "Ba2AuGe3", "space_group": "Fmmm", "share_of_atoms": 0.15, "formation_energy_eV_per_atom": -0.731, "structure_is_from": "OQMD"}, {"formula": "BaAuGa2Ge", "space_group": "I4mm", "share_of_atoms": 0.125, "formation_energy_eV_per_atom": -0.582, "structure_is_by_analogy": true}, {"formula": "BaAu2Ga2", "space_group": "P4/nmm", "share_of_atoms": 0.125, "formation_energy_eV_per_atom": -0.625, "structure_is_by_analogy": true}], "energy_above_that_mixture_meV_per_atom": 14}, "structure": {"cell": {"a": 4.712, "c": 10.29}, "sites": [["Ba", "2g", 0, 0.5, 0.2535], ["Au", "1a", 0, 0, 0], ["Au", "1b", 0.5, 0.5, 0], ["Au", "2g", 0, 0.5, 0.6253], ["Ga", "1c", 0.5, 0.5, 0.5], ["Ga", "2g", 0, 0.5, 0.8831], ["Ge", "1d", 0, 0, 0.5]], "relaxed_in": "r²SCAN", "before_relaxation": {"source": "a calculated one from the Alexandria database", "space_group": "P-4m2", "cell": {"a": 4.724, "c": 10.58}, "sites": [["Ba", "2g", 0, 0.5, 0.2524], ["Au", "1a", 0, 0, 0], ["Au", "1b", 0.5, 0.5, 0], ["Au", "2g", 0, 0.5, 0.6265], ["Ga", "1c", 0.5, 0.5, 0.5], ["Ga", "2g", 0, 0.5, 0.8803], ["Ge", "1d", 0, 0, 0.5]]}}, "notes_on_the_results": {"notes": ["No lower state came from starting with parallel or opposed spins."]}, "run_times": {"relaxation_and_ground_state": ["The learned potential PET-MAD, first guess at the structure, which DFT may not use (10 atoms): 10 s on 4 vCPUs (AMD EPYC).", "Our DFT code, r²SCAN single point, 8 runs (10 atoms): from 11 s (144 k-points, light settings) to 27 s (144 k-points, spin-polarised, light settings) on 4 vCPUs (AMD EPYC), summing to 2.8 min.", "Our DFT code, r²SCAN single point, 3 runs (20 atoms, 72 k-points, spin-polarised, light settings): 18 to 36 s each on 16 vCPUs (AMD EPYC), summing to 76 s.", "Our DFT code, r²SCAN relaxation (10 atoms, 192 k-points, 6 steps): 16 s on 16 vCPUs (AMD EPYC).", "Our DFT code, r²SCAN single point with band energies (10 atoms, 196 k-points, bands at 121 k-points): 17 s on 16 vCPUs (AMD EPYC).", "Our DFT code, r²SCAN single point with density of states (10 atoms, 72 k-points, 576-point k-mesh for the density of states): 28 s on 4 vCPUs (AMD EPYC).", "Our DFT code, r²SCAN+SOC single point with density of states (10 atoms, 72 k-points, 576-point k-mesh for the density of states): 32 s on 16 vCPUs (AMD EPYC).", "Together these used 51 vCPU-minutes."]}}